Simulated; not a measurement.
{"property": "hyperfine couplings of a paramagnetic defect, as ESR and ENDOR would see them", "host": "3C-SiC", "formula": "SiC", "defect": "O on a site of C next to a vacancy of Si", "symbol": "O_C–v_Si", "charge": -1, "spin_S": "1/2", "method": "Every coupling is calculated by DFT, and not measured, in the plane-wave PAW program VASP 6.6.1 (a patched build), with the tensors as in Szász, Hornos, Marsman and Gali (Phys. Rev. B 88, 075202). Each is under its method's name: the screened hybrid HSE06; DD-PBE0, an unscreened hybrid with a share of 1/ε∞ = 0.153 of exact exchange (with ε∞ from r²SCAN in our DFT code); the meta-GGA r²SCAN; or the GGA PBEsol. With less exact exchange a trapped carrier tends to spread further. The cell has 216 sites, on r²SCAN's lattice from our DFT code, with the Γ point alone, a cutoff of 400 eV and the PAW files C, O and Si_GW. The starting structure and the spin came from an earlier search over sites, shapes and spins, in r²SCAN and HSE06 in our DFT code. HSE06 relaxed it at that spin, aiming at forces under 0.05 eV/Å. Each method was then made self-consistent at that one structure and spin, from HSE06's orbitals. The contact term includes VASP's perturbative term for the core's polarisation at C and O, which VASP finds with a GGA's potential in every method. It leaves out the frozen core's polarisation at Si. The calculation is scalar-relativistic, with no spin–orbit coupling, and so has no g shift and no orbital term. It has no vibrations either. Nuclear spins, moments and abundances are from EasySpin's table, after Stone (IAEA INDC(NDS)-0658 and 0650).", "lab_check": "For nuclei other than transition-metal guests' own, the method passed its check against 73 measured couplings of 45 centres: HSE06's median error in a coupling's size was 7%, with 65 within 30%. DD-PBE0's was 7%, r²SCAN's 10% and PBEsol's 19%. HSE06's median error in 16 measured quadrupole couplings' sizes was 8%, and 58 of 71 centres had the point group of their source's model. Signs weren't checked, and many of the measured values were read from abstracts or from others' tables. Another 8 measured centres have no finished calculation.", "known_error": "In tests in HSE06 on a few centres, the largest coupling of the atom with the most spin changed by up to 7% in a cell twice as large (5 centres, in SiC, AlN, Si₃N₄ and HfO₂), by up to 3% with a higher cutoff and finer grids (9 centres), and by under 1% when relaxed further (10). In the first two of those tests, weaker couplings changed by up to 11% and 6%. All of those were at the Γ point. For five more centres in smaller cells of InGaZnO₄, In₂O₃ and ZnO, three of them at a mean-value point, the higher cutoff and finer grids changed none by over 4%. In narrower gaps the spin reaches further, and the errors are larger: for Se⁺ in Si, in PBEsol, 512 sites on a mesh changed the nearest Si's coupling by about 20%, and a weaker one by over a factor of two. Each PAW file was tested on a few small radicals or free ions, against all-electron X2C in PySCF in the same functional, with the coupling's operator by our own code. Each isotope below has VASP's error in a for the worst test with s-like spin, and for the worst with pure p or d spin, whose a comes from polarisation alone, where there was such a test. Those errors are percentages of the all-electron HSE06 value, and a positive one lies on the side away from zero. With p or d spin, much of r²SCAN's and PBEsol's difference from HSE06 in a is this error in the core's treatment, so b and the atoms' spins compare the functionals more fairly. The field gradients weren't tested in that way. Quadrupole couplings of B, Zn, Ga, Ge and In may be somewhat off. Searching 61 defects again, with three times the random moves, found a lower state at 7 of their 183 stable charges (4%).", "definitions": "Couplings are for H = S·A·I, with the state's whole spin S, and include the sign of the isotope's magnetic moment. The isotropic part a is the contact term. The axial part b is half of the dipolar principal value of largest size, so an axial tensor has a + 2b along its axis and a − b across it. At g = 2, 28.0 MHz splits a line by 1 mT. Vzz is the electric field gradient's principal value of largest size, and η is |Vxx − Vyy|/|Vzz|. In the methods other than HSE06, b and Vzz are from the principal values whose axes lie nearest to HSE06's. An atom's spin is the net spin, in electrons, of all the space that is nearer to it than to any other atom, so a vacancy's is shared among its neighbours. The parts by angular momentum are those within its PAW sphere, which misses much of a diffuse orbital and can take in some of a neighbour's. Places are in Å from the defect's middle. They and the axes are in the Cartesian frame of the primitive cell below. A small v is a vacancy.", "notes": ["In PBEsol a level is partly filled, or a filled one lies above an empty one, so there the state isn't a gapped ground state at this spin.", "No mesh was run in this host to show the one k-point's error. In most centres in 4H-SiC a mesh moves some shell's coupling by over a tenth in PBEsol, so some here are probably as rough."], "structure_in_HSE06": {"in_words": "One O lies 0.31 Å from a 4-fold site of C, with 3 Si at 1.83 Å. A 4-fold site of Si is empty, 2.20 Å from the O.", "atoms_as_element_x_y_z_spin": ["O 0.64 0.63 0.63 0.00", "Si 1.56 -0.63 1.58 0.00", "Si 1.56 1.58 -0.63 0.00", "Si -0.64 1.57 1.57 0.00", "C -1.77 0.51 -1.80 0.07", "C -1.77 -1.80 0.52 0.07", "C 0.55 -1.84 -1.84 0.67"]}, "spin_on_all_atoms_by_element": {"HSE06": {"C": 0.95, "O": 0.0, "Si": 0.04}, "DD-PBE0": {"C": 0.95, "O": 0.0, "Si": 0.05}, "r²SCAN": {"C": 0.97, "O": 0.0, "Si": 0.03}, "PBEsol": {"C": 1.2, "O": 0.0, "Si": -0.2}}, "isotopes": {"¹⁷O": {"I": "5/2", "γ/2π_MHz/T": -5.774, "Q_barn": -0.0256, "natural_abundance_percent": 0.038, "tests_on_radicals": {"with s-like spin": {"all_electron_a_in_HSE06_MHz": -275, "VASP's_error_percent": {"HSE06": 3, "r²SCAN": 15, "PBEsol": 6}}, "with pure p spin": {"all_electron_a_in_HSE06_MHz": -58.8, "VASP's_error_percent": {"HSE06": 5, "r²SCAN": 69, "PBEsol": 19}}, "VASP's_error_in_b_in_HSE06_percent": 2}}, "¹³C": {"I": "1/2", "γ/2π_MHz/T": 10.708, "natural_abundance_percent": 1.07, "tests_on_radicals": {"with s-like spin": {"all_electron_a_in_HSE06_MHz": 288, "VASP's_error_percent": {"HSE06": 1, "r²SCAN": 9, "PBEsol": 5}}, "with pure p spin": {"all_electron_a_in_HSE06_MHz": 83.2, "VASP's_error_percent": {"HSE06": 5, "r²SCAN": 40, "PBEsol": 19}}, "VASP's_error_in_b_in_HSE06_percent": 3}}, "²⁹Si": {"I": "1/2", "γ/2π_MHz/T": -8.465, "natural_abundance_percent": 4.6832, "tests_on_radicals": {"with s-like spin": {"all_electron_a_in_HSE06_MHz": -416, "VASP's_error_percent": {"HSE06": 1, "r²SCAN": -5, "PBEsol": 2}}, "with pure p spin": {"all_electron_a_in_HSE06_MHz": -145, "VASP's_error_percent": {"HSE06": 3, "r²SCAN": -15, "PBEsol": 8}}, "VASP's_error_in_b_in_HSE06_percent": -1}}}, "about_the_shells": "No symmetry was imposed on the runs. The approximate point group has those of the crystal's operations that keep the nearby atoms within 0.07 Å (0.2 Å in a flexible network, if its bonds match), and the main spins and their couplings within 15%, in HSE06 or on a mesh if one was run. Spins and tensors are averaged over it, since the supercell and its k-point often have less symmetry than the defect. Where they split like nuclei by more than that, the group found is too low. A shell is the nuclei of one element that lie about as far from the defect's middle and whose principal values match within about 5% of the largest, by symmetry or by chance. Its values are their mean, and its place, neighbours and axis are those of one of them. Only the defect's own atoms, those with the most spin and the most strongly coupled are given, and none that lies nearly as close to the defect's image in the next cell. The values are for one frozen structure, whose spin can be gathered on fewer atoms than ESR finds. A real centre that hops or tunnels between like distortions shows their average, and one on another of the host's sites may differ.", "approximate_point_group": "Cs", "shells": [{"nucleus": "¹⁷O", "count": 1, "role": "the defect's own", "place_Å": "0.64 0.63 0.63", "from_the_nearest_atom_with_the_most_spin_Å": 3.5, "neighbours": "3 Si at 1.83 Å", "spin_on_each_atom": {"HSE06": 0.001, "DD-PBE0": 0.001, "r²SCAN": 0.001, "PBEsol": 0.001}, "isotropic_a_MHz": {"DD-PBE0": 2.82, "r²SCAN": 2.89}, "core's_part_of_a_in_HSE06_MHz": 0.14, "axial_b_MHz": {"HSE06": -0.3, "DD-PBE0": -0.28, "r²SCAN": -0.28, "PBEsol": -0.22}, "principal_values_in_HSE06_MHz": [3.18, 3.0, 2.19], "axis_of_b_in_HSE06": "-0.34 0.67 0.67", "quadrupole_coupling_eQVzz/h_MHz": {"HSE06": 7.26, "DD-PBE0": 7.17, "r²SCAN": 7.12, "PBEsol": 6.86}, "η_in_HSE06": 0.01}, {"nucleus": "¹³C", "count": 1, "role": "the one with the most spin in HSE06", "place_Å": "0.55 -1.84 -1.84", "neighbours": "3 Si at 1.83 Å", "spin_on_each_atom": {"HSE06": 0.667, "DD-PBE0": 0.627, "r²SCAN": 0.641, "PBEsol": 0.543}, "spin_in_its_sphere_in_HSE06": {"s": 0.029, "p": 0.33}, "isotropic_a_MHz": {"DD-PBE0": 120, "r²SCAN": 170}, "core's_part_of_a_in_HSE06_MHz": -66.0, "axial_b_MHz": {"HSE06": 58.0, "DD-PBE0": 55.1, "r²SCAN": 57.5, "PBEsol": 47.0}, "principal_values_in_HSE06_MHz": [247, 73.7, 73.4], "axis_of_b_in_HSE06": "0.60 -0.56 -0.56"}, {"nucleus": "¹³C", "count": 2, "place_Å": "-1.77 -1.80 0.52", "from_the_nearest_atom_with_the_most_spin_Å": 3.31, "neighbours": "3 Si at 1.78 to 1.80 Å", "spin_on_each_atom": {"HSE06": 0.067, "DD-PBE0": 0.078, "r²SCAN": 0.079, "PBEsol": 0.232}, "spin_in_its_sphere_in_HSE06": {"s": 0.005, "p": 0.035}, "isotropic_a_MHz": {"r²SCAN": 30.1}, "core's_part_of_a_in_HSE06_MHz": -6.61, "axial_b_MHz": {"HSE06": 6.31, "DD-PBE0": 7.16, "r²SCAN": 7.42, "PBEsol": 19.4}, "principal_values_in_HSE06_MHz": [39.0, 20.2, 20.0], "axis_of_b_in_HSE06": "0.69 0.36 -0.62"}, {"nucleus": "²⁹Si", "count": 2, "place_Å": "1.51 -2.81 -0.63", "from_the_nearest_atom_with_the_most_spin_Å": 1.83, "neighbours": "4 C at 1.83 to 1.91 Å", "spin_on_each_atom": {"HSE06": 0.01, "DD-PBE0": 0.011, "r²SCAN": 0.007, "PBEsol": 0.012}, "spin_in_its_sphere_in_HSE06": {"s": -0.003, "p": -0.007, "d": 0.011}, "isotropic_a_MHz": {"DD-PBE0": 27.0, "r²SCAN": 29.4}, "axial_b_MHz": {"HSE06": 0.98, "DD-PBE0": 0.85, "r²SCAN": 0.9, "PBEsol": 0.45}, "principal_values_in_HSE06_MHz": [32.4, 30.1, 28.8], "axis_of_b_in_HSE06": "0.68 -0.68 -0.29"}, {"nucleus": "²⁹Si", "count": 1, "place_Å": "-0.66 -2.81 -2.81", "from_the_nearest_atom_with_the_most_spin_Å": 1.83, "neighbours": "4 C at 1.83 to 1.91 Å", "spin_on_each_atom": {"HSE06": 0.006, "DD-PBE0": 0.007, "r²SCAN": 0.003, "PBEsol": 0.007}, "spin_in_its_sphere_in_HSE06": {"s": -0.003, "p": -0.008, "d": 0.01}, "isotropic_a_MHz": {"DD-PBE0": 26.5, "r²SCAN": 28.7}, "axial_b_MHz": {"HSE06": 0.61, "DD-PBE0": 0.48, "r²SCAN": 0.52, "PBEsol": 0.36}, "principal_values_in_HSE06_MHz": [31.1, 29.4, 29.2], "axis_of_b_in_HSE06": "-0.09 0.70 0.70"}, {"nucleus": "¹³C", "count": 2, "place_Å": "2.63 -3.91 -1.72", "from_the_nearest_atom_with_the_most_spin_Å": 2.94, "neighbours": "4 Si at 1.88 to 1.91 Å", "spin_on_each_atom": {"HSE06": 0.035, "DD-PBE0": 0.035, "r²SCAN": 0.036, "PBEsol": 0.037}, "spin_in_its_sphere_in_HSE06": {"s": 0.003, "p": 0.019}, "isotropic_a_MHz": {"DD-PBE0": 15.9, "r²SCAN": 18.7}, "core's_part_of_a_in_HSE06_MHz": -3.74, "axial_b_MHz": {"HSE06": 3.85, "DD-PBE0": 3.83, "r²SCAN": 3.97, "PBEsol": 3.98}, "principal_values_in_HSE06_MHz": [24.8, 13.4, 13.2], "axis_of_b_in_HSE06": "-0.68 0.68 0.28"}, {"nucleus": "¹³C", "count": 1, "place_Å": "0.45 -3.91 -3.91", "from_the_nearest_atom_with_the_most_spin_Å": 2.93, "neighbours": "4 Si at 1.88 to 1.91 Å", "spin_on_each_atom": {"HSE06": 0.031, "DD-PBE0": 0.031, "r²SCAN": 0.032, "PBEsol": 0.032}, "spin_in_its_sphere_in_HSE06": {"s": 0.003, "p": 0.017}, "isotropic_a_MHz": {"DD-PBE0": 14.8, "r²SCAN": 17.2}, "core's_part_of_a_in_HSE06_MHz": -3.25, "axial_b_MHz": {"HSE06": 3.4, "DD-PBE0": 3.36, "r²SCAN": 3.48, "PBEsol": 3.47}, "principal_values_in_HSE06_MHz": [22.5, 12.5, 12.2], "axis_of_b_in_HSE06": "-0.30 0.67 0.67"}, {"nucleus": "²⁹Si", "count": 2, "place_Å": "3.72 -4.99 -0.63", "from_the_nearest_atom_with_the_most_spin_Å": 4.63, "neighbours": "4 C at 1.88 to 1.89 Å", "spin_on_each_atom": {"HSE06": 0.005, "DD-PBE0": 0.005, "r²SCAN": 0.005, "PBEsol": 0.003}, "spin_in_its_sphere_in_HSE06": {"s": 0.001, "p": 0.003, "d": 0.001}, "isotropic_a_MHz": {"DD-PBE0": -5.28, "r²SCAN": -5.87}, "axial_b_MHz": {"HSE06": -1.1, "DD-PBE0": -1.1, "r²SCAN": -1.14, "PBEsol": -1.17}, "principal_values_in_HSE06_MHz": [-7.56, -4.35, -4.13], "axis_of_b_in_HSE06": "0.53 -0.55 0.65"}], "agreement_between_methods": {"about": "Each is against HSE06. The overlap is 1 − Σ|s − s′|/Σ(|s| + |s′|) over all atoms, and is 1 where their spins are the same. The counts and the mean are over the shells above that have a principal value of 5 MHz or more in HSE06, and the mean is of the changes' sizes, in the principal value whose axis lies nearest to that of HSE06's largest.", "DD-PBE0": {"overlap_of_the_atoms'_spins": 0.96, "shells_with_the_same_sign_of_a": "7 of 7", "same_strongest_shell": true, "mean_change_in_the_largest_principal_value_percent": 7}, "r²SCAN": {"overlap_of_the_atoms'_spins": 0.96, "shells_with_the_same_sign_of_a": "7 of 7", "same_strongest_shell": true, "mean_change_in_the_largest_principal_value_percent": 9}, "PBEsol": {"overlap_of_the_atoms'_spins": 0.66, "shells_with_the_same_sign_of_a": "7 of 7", "same_strongest_shell": true, "mean_change_in_the_largest_principal_value_percent": 41}}, "host_crystal": {"space_group": "F-43m", "primitive_cell_Å": ["2.1783 -2.1783 0.0000", "-2.1783 0.0000 -2.1783", "2.1783 2.1783 0.0000"], "supercell_matrix": [[-3, 0, 3], [-3, 0, -3], [-3, -6, -3]]}, "run_times": ["a rough start in PBEsol or PBEsol+U, an HSE06 relaxation, and the couplings in HSE06 and then in the three other methods, in VASP (215 atoms): 8,572 s on 16 vCPUs (AMD EPYC)."]}